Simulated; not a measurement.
{"formula": "Gd3Os", "space_group": "Pnma", "property": "orbital make-up of the electronic states", "method": {"name": "r²SCAN, with Löwdin's projections of the states", "program": "our DFT code", "known_error": "In our tests on 61 crystals, our DFT code and VASP agreed within 0.05 eV on a centre and 1 point on a share nine times in ten, but another choice of orbitals often changes a share by 10 to 60% of itself, and typically moves a centre by 0.1 eV, or by 0.3 for an early metal's d and 0.7 for a metal's p."}, "notes": ["Our DFT code projects the states on free atoms' orbitals, made orthogonal by Löwdin's method, and our own script averages over energy, so counts and shares are approximate.", "A shell's centre is the mean energy of the middle 80% of its filled states, over all its element's atoms, and its marks are the means around their 10% and 90% points. Its count includes its share of the bonds, so a formally empty shell has one too.", "r²SCAN puts Gd's filled 4f states about 3 eV too high, and its empty ones too low.", "Energies are from the Fermi level, and states are counted down to −12 eV, or −17 for Gd 5d. A shell may have gaps between its marks, so its centre is a mean and needn't be a level. Weight in a distant band can pull a mark far out, and the centre too.", "Densities of states are of both spins, and are converged to about 5%, except beside narrow peaks and in dips. Those at the Fermi level are averaged over about 0.1 eV, so beside a steep edge they take in its tail.", "The rest of the states lies in shells that aren't named, such as most elements' outer s, or in no orbital, as between the atoms. Most metals' empty p shells aren't projected on, so their neighbours' counts and shares take in part of that weight.", "The d shell of Gd is wide enough to take in part of the neighbours' states, so its weight in the filled states and at the Fermi level can be too high.", "These states are calculated without spin–orbit coupling, which would split Gd 4f and Os 5d.", "The remaining notes are on the crystal's structure and ground state.", "r²SCAN can choose the wrong magnetic order in a metal."], "caution": "The crystal's structure or ground state is in some doubt; see the notes after the results.", "structure": {"cell": {"a": 7.406, "b": 9.199, "c": 6.417}, "sites": [["Gd", "4c", 0.0447, 0.25, 0.1308], ["Gd", "8d", 0.1744, 0.0638, 0.6693], ["Os", "4c", 0.3871, 0.25, 0.9619]], "relaxed_in": "r²SCAN", "starting_structure": "a calculated one from the Open Quantum Materials Database"}, "values": {"filled_shells": {"Gd 5d": {"electrons_per_atom": 2.1, "centre_eV": -1.74, "lower_mark_eV": -3.2, "upper_mark_eV": -0.3}, "Gd 4f": {"electrons_per_atom": 7.0, "centre_eV": -5.21, "lower_mark_eV": -5.3, "upper_mark_eV": -5.1}, "Os 5d": {"electrons_per_atom": 7.2, "centre_eV": -2.07, "lower_mark_eV": -2.8, "upper_mark_eV": -1.3}}, "states_at_the_fermi_level_per_eV_per_atom": 0.68, "mean_states_per_eV_per_atom_in_ranges_from_the_fermi_level": {"−1.5 to 0 eV": 0.69, "−0.3 to 0 eV": 0.74, "0 to 0.3 eV": 0.81, "0 to 1.5 eV": 1.14}, "shares_at_the_fermi_level_percent": {"Gd 5d": 70, "Os 5d": 10, "Gd 4f": 3, "the rest": 16}, "states_at_the_fermi_level_per_eV_per_atom_of_its_element": {"Gd 5d": 0.63, "Gd 4f": 0.028, "Os 5d": 0.28}}, "ground_state": {"method": "r²SCAN", "program": "our DFT code", "energy_above_hull_meV_per_atom": 0, "magnetic_order": "antiferromagnetic", "kind_of_order_is_decided_in_this_method": false}, "notes_on_the_results": {"notes": ["Within 1.5 eV of the Fermi level the density of states, per eV and atom and averaged over about 0.1 eV, is highest (2.04) at the upper end of that range. Within 1.5 eV of the Fermi level it is lowest (0.52) at −1.10 eV.", "The remaining notes are on the crystal's structure and ground state.", "The magnetic order is undecided, since the lowest states are too close to rank with confidence.", "A non-collinear magnetic order, of which none was calculated, is likely to be lower.", "In its magnetic order, a distortion strains the crystal by up to 0.4% and shifts atoms by up to 0.02 Å, which is averaged out in the structure that is given."]}, "run_times": {"this_property": ["Our DFT code, r²SCAN single point with density of states (16 atoms, 120 k-points, 630-point k-mesh for the density of states, spin-polarised): 16 min on 16 vCPUs (AMD EPYC)."]}}